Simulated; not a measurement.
{"title": "A matched pair for the selective deposition of Mo: MoO₂Cl₂, with Hthd as the inhibitor, on Mo(110) and on SiO₂", "precursor": "MoO₂Cl₂ [dichlorodioxomolybdenum]", "inhibitor": "Hthd [2,2,6,6-tetramethyl-3,5-heptanedione (enol)]", "co-reactant": "H₂ [hydrogen]", "series": ["Selective deposition: MoO₂Cl₂ [dichlorodioxomolybdenum], after each inhibitor, on two surfaces. The first is bare Mo(110), and the second is amorphous SiO₂ with 4.1 OH per nm²"], "method": "Plane-wave PAW DFT, on periodic slabs. Learned potentials quenched any glass and proposed the poses and paths, and r²SCAN+rVV10 refined the lowest, so it gives the structures, bond lengths and charges. The other functionals' energies are single points on those structures, with hybrids only where the slab has a gap. A lower pose or path may exist, and only a few sorts of first reaction were searched. On a layer those were up to three sorts at what is left of the surface, and one attack on the inhibitor.", "known_errors": "Such calculations failed our test of whether they predict a measured selectivity. A kinetic rule, which we fixed beforehand, turned their energies into a call of growth on one surface, on the other, or with no selectivity. It was right for 22 of 50 published cases (44%), where always saying “no selectivity” is right for 25. Of the 25 selective cases it got 6 and had 3 backwards, and it called 9 of the other 25 selective. Where all the functionals agreed it was right for 19 of 38. On 24 further cases it got 11, as does that same guess. This tests the slabs, the energies and that rule together, and says nothing of any one energy's accuracy. The simpler comparisons of rates that are given here weren't tested themselves, and neither they nor the methods' agreement should be read as a forecast of whether or where a film grows. Each surface is one small, ideal patch, which is taken to stay as it is. A rate is that of the most reactive site that was found, however scarce, so a face with few such sites can seem as reactive as one with many. Steps, grain boundaries, dirt, later reactions, the precursor's decomposition in the gas and the growth of nuclei are left out, so a ratio of first steps' rates isn't a film's selectivity. This method's transition states missed our check against measurements: r²SCAN+rVV10 put 18 of 19, mostly of small molecules on silicon and metals, lower against the gas than experiments do, and was off by 0.38 eV on average (76% of their mean size, or 3.7 decades in a rate at 250 °C), and rev-vdW-DF2 by 0.30 eV (59%). A second check judged r²SCAN+rVV10's mean errors by pass marks that we fixed beforehand. Its measurements are mostly of small molecules, and its desorptions mostly of weakly bound ones, near 200 K. The 55 free-energy barriers to desorption from metals were 22% off, mostly too high, which passes, but is no better than guessing one value for all (rev-vdW-DF2 was 30% off, mostly too low, and misses). Without Au and Ag r²SCAN+rVV10's error is 32%, which would miss. The 31 on bare oxides and graphite were 18% off, which passes (rev-vdW-DF2 was 29% off, and misses). The 20 prefactors of desorption were 1.5 decades off, mostly too high, which only just passes, but is no better than guessing one value for all. The 16 free-energy barriers to a first reaction on metals were 26% off, mostly too low, which misses (rev-vdW-DF2 was 26% off, mostly too low, and misses). The 14 free-energy barriers to a layer's decomposition on metals were 51% off, mostly too high, which misses, and is no better than guessing one value for all (rev-vdW-DF2 was 50% off, and misses). The worst was four times too high, in a perfect layer that left its fragments no free site, and 3 more layers gave no value. The 10 chances that a precursor reacts at a collision were 4.2 decades off, too high in 8, which misses, and is no better than guessing one value for all (rev-vdW-DF2 was 4.0 decades off, too high in 8, and misses). About half of those references are our estimates from the dose that saturates a face, whereas the calculation is for its best site. The 12 chances that H₂ or CH₄ reacts at a collision with a metal were 1.6 decades off, too high in 12, which passes (rev-vdW-DF2 was 1.0 decades off, too high in 10, and passes). The 43 full layers' densities were 27% off, which misses. On metals the outcome was right for 42 of 43 molecules that react on heating, and 18 of 27 that leave whole, which misses. Another 5 of its slowest cases hadn't ended. No rate was checked for a precursor of Mo, Ru or Hf, on a native oxide, or for any precursor on a layer. The SiO₂ slab isn't in its lowest form. The values here count from the slab as it was prepared, unless they say otherwise.", "definitions": "Energies are electronic ones, in eV, with no zero-point term. A binding energy, a top and a reaction energy count from the surface and the molecule apart, and are negative where they lie lower. A reaction's top is its highest saddle, or what stands in for one, and its products may lie higher still. Its barrier is that top above the whole molecule's bound state, as it's given. No barrier was searched between that state and the gas or a path's start, so the desorption barrier is taken as the binding's size. A reaction's values are those of the site where its path was followed, and its product may lie lower at another. A table of the fastest reaction's rates takes each method's own fastest at each temperature. But on a layer each reaction's way in from the gas was followed too, and gives the top where it's the harder step. A layer's loss counts from the intact layer, with any co-reactant apart. It's that of one of the better-held molecules, so a weaker one may go sooner, and the last ones later. A method that has no value for it is given r²SCAN+rVV10's in the fates. Those and the uptakes are a freshly dosed layer's, before any co-reactant. A star marks what is bound to the surface, and ·H a molecule or ligand that has taken up a hydrogen.", "rates": {"about": "Rates are by transition-state theory, from each named method's energies on r²SCAN+rVV10's structures, with a value for each temperature. The spread is the range of the methods' logarithms. rev-vdW-DF2 and optB88-vdW are close kin, so their agreement shows little. Gases are ideal, with their translation, rigid rotation, symmetry number and spin. Calculated vibrations are r²SCAN+rVV10's harmonic ones, of the whole molecule and of the surface's light atoms that it engages. A small imaginary one counts as real, and any under 50 cm⁻¹ is raised to that. Vibrations from the clean face are r²SCAN+rVV10's harmonic ones for the same sort of state without the inhibitor, so they leave out any entropy that crowding takes. Estimated vibrations come from a rule of ours, which turns a gas's rigid motions into soft vibrations and is fitted to calculated ones, so their prefactors are only typical ones. On 919 calculated states, most of them outside that fit, it misses the free energy's thermal part by 12% on average (about 13-fold in a rate at 280 °C), and by far more with bulky ligands, so it's shifted to match a like calculated state where there is one. Every site is taken to cover 0.2 nm², to match the calculated one, to ignore its neighbours and to trap each molecule that strikes it while it's empty. Desorption follows from that by detailed balance. “At once” marks a constant over kT/h, about 10¹³ s⁻¹, where this theory fails and no spread is given. A reaction's rate is how fast an unreacted site is converted for good, if that were its only reaction. A product can fall back until its by-product leaves, or until a further step uses it up, which is assumed to take a second. Only the time that a site spends unreacted is counted, so a rate can exceed that step's. A reaction with no barrier, whose product lies below the bound molecule, is taken straight from the gas, with no wait as that molecule, so its rate is an upper limit. A layer's group that leaves as a molecule counts as lost only once it's in the gas. An H atom that splits off an arriving molecule on a metal is assumed not to return. The rate includes the wait for a molecule, so it can't exceed the collisions, and methods that all reach that limit may still differ on the barrier. Tunnelling, other conformers and a weakly bound molecule's free gliding are left out, so the spread isn't the whole error. These are single steps on an ideal face, and not rates of growth.", "celsius": [250, 400, 550], "pressures_Pa": {"precursor": 10, "inhibitor": 100, "co-reactant": 100}}, "surfaces": {"Mo(110)": {"is": "bare Mo(110)", "work_function_eV": {"r²SCAN+rVV10": 4.74}}, "SiO₂": {"is": "amorphous SiO₂ with 4.1 OH per nm²", "note": "This is one patch of 1.5 nm² of one glass, whose sites differ from each other and from other patches'. It has strained small rings, and hollows about 5 Å deep.", "slab's_band_edges_from_the_vacuum_eV": {"r²SCAN+rVV10": {"highest_filled": -8.15, "lowest_empty": -1.93}, "HSE06-D3(BJ)": {"highest_filled": -9.09, "lowest_empty": -1.75}}}}, "precursor_on_the_clean_surfaces": {"Mo(110)": {"cell": "1.12 nm², 64 atoms before the gas, 3×3 k-points and 540 eV", "doubts": ["Some of these results are doubtful; see the notes after them."], "whole_molecule": {"held_by": "4 bonds between its Mo and the face's Mo, 4 bonds between its O and the face's Mo and 5 bonds between its Cl and the face's Mo", "shortest_distances_Å": {"its Mo to the face's Mo": 2.39, "its O to the face's Mo": 1.91, "its Cl to the face's Mo": 2.51}, "its_most_stretched_bond": "Mo–Cl, by 27%", "bader_charge_of_the_bound_molecule_e": -2.42, "binding_energy_eV": {"r²SCAN+rVV10": -5.06, "rev-vdW-DF2": -4.54, "optB88-vdW": -4.52, "spread": "0.54 eV (11%)"}, "vibrations": "calculated", "desorption": {"log10_prefactor_per_second_at_400_C": 17.6, "log10_rate_constant_per_second": {"r²SCAN+rVV10": [-30.1, -19.5, -12.7], "rev-vdW-DF2": [-25.1, -15.5, -9.5], "optB88-vdW": [-24.9, -15.4, -9.4], "spread": [5.2, 4.1, 3.3]}}}, "fastest_reaction_by_r²SCAN+rVV10_at_400_C": {"equation": "MoO₂Cl₂ → MoO₂Cl* + Cl*", "doubts": ["Some of these results are doubtful; see the notes after them."], "sort": "scission of its Mo–Cl bond", "bader_charge_of_the_gas's_atoms_at_its_end_e": -2.71, "reaction_energy_eV": {"r²SCAN+rVV10": -5.98, "rev-vdW-DF2": -5.35, "optB88-vdW": -5.3, "spread": "0.68 eV (11%)"}, "vibrations": "calculated", "notes_on_the_results": {"doubts": ["No barrier was found on the path to its product, so its rate is an upper limit.", "Its reaction energy is that of a lower form of the product, to which no way was calculated."]}}, "log10_rate_of_the_fastest_reaction_per_site_per_second": {"r²SCAN+rVV10": [4.2, 4.2, 4.1], "rev-vdW-DF2": [4.2, 4.2, 4.1], "optB88-vdW": [4.2, 4.2, 4.1], "spread": [0.0, 0.0, 0.0]}, "other_reactions": [{"equation": "MoO₂Cl₂ → MoOCl* + O* + Cl*, in which further bonds part too", "doubts": ["Some of these results are doubtful; see the notes after them."], "r²SCAN+rVV10": {"top_eV": -5.16, "reaction_energy_eV": -6.15}, "notes_on_the_results": {"doubts": ["Another proposed path, which might be lower, came to nothing in DFT.", "One of its bonds parts where no saddle was located, so its saddle is that of another stage.", "Bonds other than its own changed too, and the energies include that."]}}], "notes_on_the_results": {"doubts": ["The bound molecule has a bond far longer than in the gas (Mo–Cl, by 27%), so it's only loosely called whole.", "The single point of the bound molecule has a force of 0.18 eV/Å, where the run that made its structure had 0.02. That run had no spin, and the single point has moments."]}}, "SiO₂": "It isn't given here."}, "inhibitor_on_the_clean_surfaces": {"Mo(110)": {"cell": "1.54 nm², 88 atoms before the gas, 3×3 k-points and 540 eV", "whole_molecule": {"held_by": "4 bonds between its C and the face's Mo and 4 bonds between its O and the face's Mo", "shortest_distances_Å": {"its C to the face's Mo": 2.18, "its O to the face's Mo": 2.1}, "its_most_stretched_bond": "C–O, by 13%", "bader_charge_of_the_bound_molecule_e": -1.48, "binding_energy_eV": {"r²SCAN+rVV10": -3.16, "rev-vdW-DF2": -2.69, "optB88-vdW": -2.73, "spread": "0.47 eV (15%)"}, "vibrations": "calculated", "desorption": {"log10_prefactor_per_second_at_400_C": 19.4, "log10_rate_constant_per_second": {"r²SCAN+rVV10": [-10.9, -4.1, 0.1], "rev-vdW-DF2": [-6.4, -0.6, 3.0], "optB88-vdW": [-6.8, -0.9, 2.8], "spread": [4.5, 3.5, 2.9]}}}, "fastest_reaction_by_r²SCAN+rVV10_at_400_C": {"equation": "Hthd → thd* + H*, by O–H scission", "sort": "scission of its O–H bond", "lengths_at_its_top_Å": {"O–H, parting": 1.21}, "bader_charge_of_the_gas's_atoms_at_its_end_e": -2.31, "barrier_eV": {"r²SCAN+rVV10": 0.6, "rev-vdW-DF2": 0.54, "optB88-vdW": 0.61, "spread": "0.07 eV (12%)"}, "top_eV": {"r²SCAN+rVV10": -2.55, "rev-vdW-DF2": -2.15, "optB88-vdW": -2.12, "spread": "0.43 eV (17%)"}, "reaction_energy_eV": {"r²SCAN+rVV10": -4.59, "rev-vdW-DF2": -4.02, "optB88-vdW": -4.03, "spread": "0.57 eV (12%)"}, "vibrations": "calculated", "log10_prefactor_per_second_at_400_C": 13.3}, "log10_rate_of_the_fastest_reaction_per_site_per_second": {"r²SCAN+rVV10": [5.2, 5.2, 5.1], "rev-vdW-DF2": [5.2, 5.2, 5.1], "optB88-vdW": [5.2, 5.2, 5.1], "spread": [0.0, 0.0, 0.0]}, "other_reactions": [{"equation": "Hthd → C₁₁H₁₉O₂* + H*, by C–H scission", "doubts": ["Some of these results are doubtful; see the notes after them."], "r²SCAN+rVV10": {"top_eV": -2.43, "reaction_energy_eV": -3.47}, "notes_on_the_results": {"doubts": ["Its reaction energy is that of a lower form of the product, to which no way was calculated."]}}]}, "SiO₂": {"cell": "1.45 nm², 101 atoms before the gas, 1×1 k-points and 540 eV", "whole_molecule": {"held_by": "1 hydrogen bond between its O and the face's H", "shortest_distances_Å": {"its O to the face's H": 1.71}, "bader_charge_of_the_bound_molecule_e": 0.04, "binding_energy_eV": {"r²SCAN+rVV10": -1.26, "rev-vdW-DF2": -1.15, "optB88-vdW": -1.53, "HSE06-D3(BJ)": -1.34, "ωB97M-V": -1.33, "spread": "0.38 eV (30%)"}, "vibrations": "calculated", "desorption": {"log10_prefactor_per_second_at_400_C": 18.3, "log10_rate_constant_per_second": {"r²SCAN+rVV10": [7.5, 9.9, 11.4], "rev-vdW-DF2": [8.6, 10.8, 12.1], "optB88-vdW": [5.0, 7.9, 9.8], "HSE06-D3(BJ)": [6.7, 9.3, 10.9], "ωB97M-V": [6.9, 9.5, 11.0], "spread": [3.6, 2.9, 2.3]}}}, "fastest_reaction_by_r²SCAN+rVV10_at_400_C": {"equation": "OH* + Hthd → thd* + H₂O", "sort": "condensation of its O–H with the face's O–H group", "lengths_at_its_top_Å": {"O–H, parting": 1.55, "Si–O, parting": 2.01, "H–O, forming": 1.0, "Si–O, forming": 1.68}, "barrier_eV": {"r²SCAN+rVV10": 1.2, "rev-vdW-DF2": 1.21, "optB88-vdW": 1.22, "HSE06-D3(BJ)": 1.32, "ωB97M-V": 1.28, "spread": "0.12 eV (10%)"}, "top_eV": {"r²SCAN+rVV10": -0.06, "rev-vdW-DF2": 0.06, "optB88-vdW": -0.31, "HSE06-D3(BJ)": -0.03, "ωB97M-V": -0.05, "spread": "0.37 eV"}, "reaction_energy_with_the_by_product_in_the_gas_eV": {"r²SCAN+rVV10": -0.17, "rev-vdW-DF2": -0.11, "optB88-vdW": -0.48, "HSE06-D3(BJ)": -0.32, "ωB97M-V": -0.36, "spread": "0.37 eV (218%)"}, "the_same_with_the_product_settled_to_a_lower_form_which_the_rates_do_not_use_eV": {"r²SCAN+rVV10": -0.32, "rev-vdW-DF2": -0.19, "optB88-vdW": -0.5, "HSE06-D3(BJ)": -0.35, "ωB97M-V": -0.47, "spread": "0.31 eV (97%)"}, "desorption_barrier_of_the_by_product_eV": {"r²SCAN+rVV10": 0.44, "rev-vdW-DF2": 0.34, "optB88-vdW": 0.41, "HSE06-D3(BJ)": 0.35, "ωB97M-V": 0.4, "spread": "0.10 eV (23%)"}, "vibrations": "calculated", "log10_prefactor_per_second_at_400_C": 12.0}, "log10_rate_of_the_fastest_reaction_per_site_per_second": {"r²SCAN+rVV10": [-1.6, -1.6, -1.5], "rev-vdW-DF2": [-2.8, -2.5, -2.2], "optB88-vdW": [0.3, 0.3, 0.0], "HSE06-D3(BJ)": [-2.0, -1.8, -1.7], "ωB97M-V": [-1.8, -1.7, -1.6], "spread": [3.1, 2.8, 2.2]}, "other_reactions": [{"equation": "Hthd → thd* + H*, by O–H scission, opening one of the face's Si–O bonds", "doubts": ["Some of these results are doubtful; see the notes after them."], "r²SCAN+rVV10": {"top_eV": 0.12, "reaction_energy_eV": -0.61}, "notes_on_the_results": {"doubts": ["At 400 °C its product mostly falls back.", "Its reaction energy is that of a lower form of the product, to which no way was calculated."]}}]}}, "inhibitor_layers": {"Mo(110)": {"form": "a layer of C₁₁H₁₉O₂ from Hthd, held by C–Mo and O–Mo bonds (Hthd → C₁₁H₁₉O₂* + ½ H₂)", "molecules_in_the_cell": 2, "molecules_per_nm2": 1.3, "height_Å": 5.4, "bonds_to_the_face": {"C–Mo": {"for_each_molecule": 4.0, "mean_Å": 2.33}, "O–Mo": {"for_each_molecule": 5.0, "mean_Å": 2.19}}, "share_of_the_face_hidden_from_above": 0.71, "widest_opening_from_above_Å": 4.1, "widest_opening_with_one_missing_Å": 6.6, "energy_of_adding_the_first_eV": {"r²SCAN+rVV10": -3.84, "rev-vdW-DF2": -3.44, "optB88-vdW": -3.49, "spread": "0.40 eV (10%)"}, "loss_by_H₂": {"equation": "C₁₁H₁₉O₂* + H₂ → Hthd + H*", "doubts": ["Some of these results are doubtful; see the notes after them."], "top_eV": {"r²SCAN+rVV10": 0.63, "rev-vdW-DF2": 0.71, "optB88-vdW": 0.84, "spread": "0.21 eV (33%)"}, "note": "In r²SCAN+rVV10 its top is crossed far faster than this, and the rate is set by the escape of what leaves.", "reaction_energy_with_the_by_product_adsorbed_eV": {"r²SCAN+rVV10": 0.11, "rev-vdW-DF2": 0.22, "optB88-vdW": 0.3, "spread": "0.19 eV (173%)"}, "reaction_energy_with_the_by_product_in_the_gas_eV": {"r²SCAN+rVV10": 3.0, "rev-vdW-DF2": 2.72, "optB88-vdW": 2.92, "spread": "0.28 eV (9%)"}, "vibrations": "calculated", "log10_rate_per_molecule_per_second": {"r²SCAN+rVV10": [-19.7, -13.0, -8.8], "rev-vdW-DF2": [-17.0, -10.9, -7.1], "optB88-vdW": [-18.9, -12.4, -8.3], "spread": [2.7, 2.1, 1.7]}, "notes_on_the_results": {"doubts": ["One of its bonds parts where no saddle was located, so its saddle is that of another stage.", "This is of H₂'s binding. The bound molecule has a bond far longer than in the gas (H–H, by 23%), so it's only loosely called whole."]}}}, "SiO₂": {"form": "a layer of C₁₁H₁₉O₂ from Hthd, held by O–Si bonds, in place of some of the face's OH (Hthd + OH* → C₁₁H₁₉O₂* + H₂O)", "doubts": ["Some of these results are doubtful; see the notes after them."], "molecules_in_the_cell": 2, "molecules_per_nm2": 1.4, "height_Å": 4.9, "bonds_to_the_face": {"O–Si": {"for_each_molecule": 1.5, "mean_Å": 1.77}}, "hydrogen_bonds": {"the face's O–H to its O": {"for_each_molecule": 0.5, "mean_Å": 1.92}}, "share_of_the_face_hidden_from_above": 0.73, "widest_opening_from_above_Å": 3.4, "widest_opening_with_one_missing_Å": 6.9, "face's_protons_left_in_the_cell": {"O–H": 4}, "energy_of_adding_the_first_eV": {"r²SCAN+rVV10": -0.32, "rev-vdW-DF2": -0.19, "optB88-vdW": -0.5, "HSE06-D3(BJ)": -0.35, "ωB97M-V": -0.46, "spread": "0.31 eV (97%)"}, "loss_by_heat": {"equation": "C₁₁H₁₉O₂* + H* → Hthd", "doubts": ["Some of these results are doubtful; see the notes after them."], "top_eV": {"r²SCAN+rVV10": 2.49, "rev-vdW-DF2": 2.2, "optB88-vdW": 2.26, "HSE06-D3(BJ)": 2.56, "ωB97M-V": 2.46, "spread": "0.36 eV (14%)"}, "reaction_energy_with_the_by_product_in_the_gas_eV": {"r²SCAN+rVV10": 3.46, "rev-vdW-DF2": 3.07, "optB88-vdW": 3.61, "HSE06-D3(BJ)": 3.58, "ωB97M-V": 3.58, "spread": "0.54 eV (16%)"}, "vibrations": "calculated", "log10_rate_per_molecule_per_second": {"r²SCAN+rVV10": [-13.5, -6.4, -2.3], "rev-vdW-DF2": [-9.7, -3.7, -0.3], "optB88-vdW": [-14.9, -7.6, -2.9], "HSE06-D3(BJ)": [-14.6, -7.3, -2.9], "ωB97M-V": [-14.6, -7.3, -2.8], "spread": [5.2, 3.9, 2.6]}, "notes_on_the_results": {"doubts": ["The layer is crowded, in that its weakest molecule gains up to 0.5 eV less than a lone one in r²SCAN+rVV10. Any one molecule's loss can relieve that, so a fast loss may only thin the layer."]}}, "loss_by_H₂": {"equation": "C₁₁H₁₉O₂* + H₂ → Hthd + H*", "doubts": ["Some of these results are doubtful; see the notes after them."], "top_eV": {"r²SCAN+rVV10": 1.88, "rev-vdW-DF2": 1.82, "optB88-vdW": 1.87, "HSE06-D3(BJ)": 1.86, "ωB97M-V": 2.05, "spread": "0.23 eV (12%)"}, "reaction_energy_with_the_by_product_in_the_gas_eV": {"r²SCAN+rVV10": 1.49, "rev-vdW-DF2": 1.33, "optB88-vdW": 1.79, "HSE06-D3(BJ)": 1.47, "ωB97M-V": 1.62, "spread": "0.46 eV (31%)"}, "vibrations": "calculated", "log10_rate_per_molecule_per_second": {"r²SCAN+rVV10": [-15.4, -11.2, -8.6], "rev-vdW-DF2": [-14.8, -10.8, -8.2], "optB88-vdW": [-15.3, -11.2, -8.5], "HSE06-D3(BJ)": [-15.2, -11.1, -8.5], "ωB97M-V": [-17.0, -12.5, -9.6], "spread": [2.2, 1.7, 1.4]}, "notes_on_the_results": {"doubts": ["The layer is crowded, in that its weakest molecule gains up to 0.5 eV less than a lone one in r²SCAN+rVV10. Any one molecule's loss can relieve that, so a fast loss may only thin the layer."]}}, "notes_on_the_results": {"doubts": ["At 200 °C, with the inhibitor at 100 Pa and what it gives off at 0.1 Pa, this layer's free energy is up to 0.2 eV a cell above that of a layer of 1 molecule, by r²SCAN+rVV10 and a lone molecule's thermal terms. So it would fill only with more of the inhibitor, or less of that gas."]}}}, "precursor_on_a_full_layer": {"Mo(110)": {"cell": "1.54 nm², with 152 atoms in the slab and its layer, 2×2 k-points and a cutoff of 540 eV", "not_searched": ["No further reaction was searched, since in the learned potential the precursor reacts freely with the face itself."], "whole_molecule": "No adsorbed state in which it stays whole is given.", "fastest_reaction_by_r²SCAN+rVV10_at_400_C": {"equation": "MoO₂Cl₂ → MoO₂Cl* + Cl*", "doubts": ["Some of these results are doubtful; see the notes after them."], "sort": "scission of its Mo–Cl bond", "reaction_energy_eV": {"r²SCAN+rVV10": -5.55, "rev-vdW-DF2": -4.94, "optB88-vdW": -4.95, "spread": "0.61 eV (11%)"}, "vibrations": "from the clean face", "notes_on_the_results": {"doubts": ["No barrier was found on the path to its product, so its rate is an upper limit.", "That nothing hinders its way from the gas is the learned potential's finding alone."]}}, "log10_rate_of_the_fastest_reaction_per_site_per_second": {"r²SCAN+rVV10": [4.2, 4.2, 4.1], "rev-vdW-DF2": [4.2, 4.2, 4.1], "optB88-vdW": [4.2, 4.2, 4.1], "spread": [0.0, 0.0, 0.0]}, "other_reactions": [{"equation": "MoO₂Cl₂ → its products* (Mo–O parted and Mo–Cl parted)", "doubts": ["Some of these results are doubtful; see the notes after them."], "r²SCAN+rVV10": {"reaction_energy_eV": -6.02}, "notes_on_the_results": {"doubts": ["No barrier was found.", "That nothing hinders its way from the gas is the learned potential's finding alone."]}}], "notes_on_the_results": {"doubts": ["No sound bound state of the whole precursor was found, but a pose reacted as DFT relaxed it."]}}, "SiO₂": {"cell": "1.45 nm², with 161 atoms in the slab and its layer, 1×1 k-points and a cutoff of 540 eV", "not_searched": ["The products of an attack at the O that anchors the inhibitor, with a ligand going to the face's Si didn't keep their bonds as DFT relaxed them."], "whole_molecule": {"held_by": "bonding of its Mo to the face's O", "shortest_distances_Å": {"its Mo to the face's O": 2.31}, "height_of_its_Mo_above_the_undisturbed_layer's_highest_heavy_atom_Å": -2.3, "bader_charge_of_the_bound_molecule_e": -0.09, "binding_energy_eV": {"r²SCAN+rVV10": -0.62, "rev-vdW-DF2": -0.42, "optB88-vdW": -0.68, "HSE06-D3(BJ)": -0.71, "ωB97M-V": -0.74, "spread": "0.32 eV (52%)"}, "vibrations": "estimated", "desorption": {"log10_prefactor_per_second_at_400_C": 17.6, "log10_rate_constant_per_second": {"r²SCAN+rVV10": [11.6, 13.0, "at once"], "rev-vdW-DF2": ["at once", "at once", "at once"], "optB88-vdW": [11.1, 12.6, "at once"], "HSE06-D3(BJ)": [10.8, 12.3, "at once"], "ωB97M-V": [10.5, 12.1, 13.0]}}}, "fastest_reaction_by_r²SCAN+rVV10_at_400_C": {"equation": "O–H* + MoO₂Cl₂ → O–MoO₂Cl* + HCl", "sort": "exchange of its Cl with the face's O–H", "lengths_at_its_top_Å": {"O–H, parting": 1.24, "H–Cl, forming": 1.53, "Mo–O, forming": 2.02}, "barrier_eV": {"r²SCAN+rVV10": 0.8, "rev-vdW-DF2": 0.8, "optB88-vdW": 0.81, "HSE06-D3(BJ)": 0.87, "ωB97M-V": 0.9, "spread": "0.10 eV (12%)"}, "top_eV": {"r²SCAN+rVV10": 0.18, "rev-vdW-DF2": 0.38, "optB88-vdW": 0.13, "HSE06-D3(BJ)": 0.16, "ωB97M-V": 0.16, "spread": "0.25 eV (139%)"}, "reaction_energy_with_the_by_product_in_the_gas_eV": {"r²SCAN+rVV10": 0.22, "rev-vdW-DF2": 0.28, "optB88-vdW": 0.1, "HSE06-D3(BJ)": 0.05, "ωB97M-V": 0.13, "spread": "0.23 eV (105%)"}, "desorption_barrier_of_the_by_product_eV": {"r²SCAN+rVV10": 0.36, "rev-vdW-DF2": 0.23, "optB88-vdW": 0.34, "HSE06-D3(BJ)": 0.26, "ωB97M-V": 0.36, "spread": "0.13 eV (36%)"}, "vibrations": "calculated and estimated", "log10_prefactor_per_second_at_400_C": 13.2, "notes_on_the_results": {"doubts": ["The search met a form of the layer that lies 0.32 eV below the one that it was given, and its energies count from that."]}}, "log10_rate_of_the_fastest_reaction_per_site_per_second": {"r²SCAN+rVV10": [-2.0, -1.6, -1.4], "rev-vdW-DF2": [-3.9, -3.1, -2.6], "optB88-vdW": [-1.4, -1.2, -1.1], "HSE06-D3(BJ)": [-1.8, -1.5, -1.3], "ωB97M-V": [-1.7, -1.5, -1.3], "spread": [2.5, 1.9, 1.5]}, "notes_on_the_results": {"doubts": ["The search met a form of the layer that lies 0.32 eV below the one that it was given, and its energies count from that."]}}}, "precursor_on_a_layer_with_one_molecule_missing": {"Mo(110)": {"cell": "1.54 nm², with 120 atoms in the slab and its layer, 2×2 k-points and a cutoff of 540 eV", "not_searched": ["No further reaction was searched, since in the learned potential the precursor reacts freely with the face itself."], "whole_molecule": {"held_by": "bonding of its Mo to the face's Mo, bonding of its O to the face's Mo and bonding of its Cl to the face's Mo", "shortest_distances_Å": {"its Mo to the face's Mo": 2.54}, "height_of_its_Mo_above_the_undisturbed_layer's_highest_heavy_atom_Å": -2.4, "bader_charge_of_the_bound_molecule_e": -2.29, "binding_energy_eV": {"r²SCAN+rVV10": -4.96, "rev-vdW-DF2": -4.45, "optB88-vdW": -4.45, "spread": "0.51 eV (10%)"}, "vibrations": "estimated", "desorption": {"log10_prefactor_per_second_at_400_C": 18.2, "log10_rate_constant_per_second": {"r²SCAN+rVV10": [-28.5, -18.1, -11.5], "rev-vdW-DF2": [-23.6, -14.3, -8.4], "optB88-vdW": [-23.7, -14.3, -8.4], "spread": [4.9, 3.8, 3.1]}}}, "fastest_reaction_by_r²SCAN+rVV10_at_400_C": {"equation": "MoO₂Cl₂ → MoO₂Cl* + Cl*", "doubts": ["Some of these results are doubtful; see the notes after them."], "sort": "scission of its Mo–Cl bond", "reaction_energy_eV": {"r²SCAN+rVV10": -5.58, "rev-vdW-DF2": -5.05, "optB88-vdW": -5.07, "spread": "0.53 eV (9%)"}, "vibrations": "from the clean face and estimated", "notes_on_the_results": {"doubts": ["No barrier was found on the path to its product, so its rate is an upper limit.", "That nothing hinders its way from the gas is the learned potential's finding alone."]}}, "log10_rate_of_the_fastest_reaction_per_site_per_second": {"r²SCAN+rVV10": [4.2, 4.2, 4.1], "rev-vdW-DF2": [4.2, 4.2, 4.1], "optB88-vdW": [4.2, 4.2, 4.1], "spread": [0.0, 0.0, 0.0]}, "other_reactions": [{"equation": "MoO₂Cl₂ → its products* (Mo–Cl parted)", "doubts": ["Some of these results are doubtful; see the notes after them."], "r²SCAN+rVV10": {"reaction_energy_eV": -5.65}, "notes_on_the_results": {"doubts": ["No barrier was found.", "That nothing hinders its way from the gas is the learned potential's finding alone."]}}]}, "SiO₂": {"cell": "1.45 nm², with 131 atoms in the slab and its layer, 1×1 k-points and a cutoff of 540 eV", "not_searched": ["The products of an attack at the O that anchors the inhibitor, with a ligand going to the face's Si didn't keep their bonds as DFT relaxed them."], "whole_molecule": {"held_by": "bonding of its Mo to the face's O", "shortest_distances_Å": {"its Mo to the face's O": 2.35}, "height_of_its_Mo_above_the_undisturbed_layer's_highest_heavy_atom_Å": -0.9, "bader_charge_of_the_bound_molecule_e": -0.06, "binding_energy_eV": {"r²SCAN+rVV10": -0.97, "rev-vdW-DF2": -0.78, "optB88-vdW": -0.96, "HSE06-D3(BJ)": -1.0, "ωB97M-V": -0.98, "spread": "0.22 eV (23%)"}, "vibrations": "estimated", "desorption": {"log10_prefactor_per_second_at_400_C": 17.9, "log10_rate_constant_per_second": {"r²SCAN+rVV10": [8.5, 10.6, 11.9], "rev-vdW-DF2": [10.3, 12.0, 13.1], "optB88-vdW": [8.6, 10.7, 12.0], "HSE06-D3(BJ)": [8.2, 10.4, 11.8], "ωB97M-V": [8.4, 10.6, 11.9], "spread": [2.1, 1.6, 1.3]}}}, "fastest_reaction_by_r²SCAN+rVV10_at_400_C": {"equation": "O–H* + MoO₂Cl₂ → O–MoO₂Cl* + HCl", "sort": "exchange of its Cl with the face's O–H", "lengths_at_its_top_Å": {"O–H, parting": 1.27, "H–Cl, forming": 1.49, "Mo–O, forming": 2.04}, "barrier_eV": {"r²SCAN+rVV10": 0.56, "rev-vdW-DF2": 0.57, "optB88-vdW": 0.57, "HSE06-D3(BJ)": 0.61, "ωB97M-V": 0.67, "spread": "0.11 eV (20%)"}, "top_eV": {"r²SCAN+rVV10": -0.41, "rev-vdW-DF2": -0.21, "optB88-vdW": -0.4, "HSE06-D3(BJ)": -0.39, "ωB97M-V": -0.31, "spread": "0.20 eV (49%)"}, "reaction_energy_with_the_by_product_in_the_gas_eV": {"r²SCAN+rVV10": -0.33, "rev-vdW-DF2": -0.21, "optB88-vdW": -0.35, "HSE06-D3(BJ)": -0.39, "ωB97M-V": -0.37, "spread": "0.18 eV (55%)"}, "desorption_barrier_of_the_by_product_eV": {"r²SCAN+rVV10": 0.41, "rev-vdW-DF2": 0.4, "optB88-vdW": 0.5, "HSE06-D3(BJ)": 0.46, "ωB97M-V": 0.39, "spread": "0.11 eV (27%)"}, "vibrations": "calculated and estimated", "log10_prefactor_per_second_at_400_C": 13.2}, "log10_rate_of_the_fastest_reaction_per_site_per_second": {"r²SCAN+rVV10": [3.4, 2.5, 1.9], "rev-vdW-DF2": [1.6, 1.1, 0.7], "optB88-vdW": [3.3, 2.4, 1.9], "HSE06-D3(BJ)": [3.2, 2.3, 1.8], "ωB97M-V": [2.5, 1.8, 1.3], "spread": [1.8, 1.4, 1.2]}}}, "comparison": {"about": "These are calculated steps on ideal slabs, and no forecast of whether or where a film grows, even where the methods agree. A rule that we built on such steps called 22 of 50 published cases of selective deposition rightly (44%), where always saying “no selectivity” gets 25. What follows comes from the same states as the rates above. The precursor's uptake is how often an empty site gains it for at least a second. Where the bound molecule stays that long, every collision is assumed to count, less any that a calculated saddle before that state turns back. Otherwise it's the collisions times the chance of its likeliest reaction that leaves its central atom there. It has a range where a product can fall back or carry that atom off, or where the whole molecule, if it ignored its neighbours, would fill most sites but leaves within a second, as the further step that uses that state up takes a second or no time. Where r²SCAN+rVV10 has a by-product leave within that second, its calculated exit is the further step, and gives no range. By our own criterion the inhibitor stays where a lone molecule takes the layer's form within 100 s at 100 Pa, and then can't return to the gas within a second. A form that loses an H to a metal, or an acidic one to a bare metallic nitride's N or a metal's adsorbed O (whose hop to the metal is assumed), stays instead unless it's over 0.2 eV uphill in free energy, with that H adsorbed or gone as H₂ at 0.1 Pa, and always where we lack the H's energy. The layer is then taken to be complete, unless heat removes one of its molecules, or takes one over the top of a scission on a metal (other than a β hydrogen's), within a second, which may only thin it, and the precursor then has no rate. Nor has it where a form that wouldn't last crosses such a top, or loses one of two fragments other than H, sooner than it returns to the gas. Otherwise, where no form stays the surface is taken to be clean, though a few molecules may still break there, and where only another form does, whose layer wasn't calculated, the precursor has no rate. A layer is full by our own cut-off on what a further molecule gains, and a missing molecule's site is as it was before the inhibitor came. Further bonds, cross-links and reactions of a molecule's leftover ligands are left out, and only a few sorts of loss were searched. A form that has given off a by-product is assumed not to return, though on a hydroxylated oxide it might, by taking a neighbouring OH's proton.", "the_inhibitor's_fate": {"Mo(110)": {"note": "These leave out its decomposition, which has no calculated rate.", "r²SCAN+rVV10": ["stays unless it decomposes", "stays unless it decomposes", "stays unless it decomposes"], "rev-vdW-DF2": ["stays unless it decomposes", "stays unless it decomposes", "stays unless it decomposes"], "optB88-vdW": ["stays unless it decomposes", "stays unless it decomposes", "stays unless it decomposes"]}, "SiO₂": {"r²SCAN+rVV10": ["stays but may not fill its layer", "stays but may not fill its layer", "stays but may not fill its layer"], "rev-vdW-DF2": ["reacts too slowly to stay", "reacts too slowly to stay", "reacts too slowly to stay"], "optB88-vdW": ["stays", "stays", "stays"], "HSE06-D3(BJ)": ["stays", "stays but may not fill its layer", "stays but may not fill its layer"], "ωB97M-V": ["stays", "stays", "stays"]}}, "at_400_C": {"the inhibitor": "By r²SCAN+rVV10, on Mo(110) the inhibitor stays unless it decomposes, and on SiO₂ it stays but may not fill its layer. On Mo(110) one more molecule would still lower the free energy, by about 0.8 eV, so a real layer may be denser, and may block better. On Mo(110) no rate is given for the layer's loss by heat. On SiO₂ the full layer's free energy is up to 0.3 eV a cell above that of 1 of its 2 molecules, with its by-product at 0.1 Pa, so it may not fill. By rev-vdW-DF2, on SiO₂ it reacts too slowly to stay. The film's own surface is like Mo(110), so in this model further doses of the inhibitor would fare on the film as they do there."}}}